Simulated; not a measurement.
{"material": "amorphous SiO₂/largely crystalline HfO₂ with an oxide layer of 75% Ti and 25% Mg", "family": "dipole layers between amorphous silica and largely crystalline hafnia", "design": {"dopant": "Mg", "codopant": "Ti", "share": 75}, "added_cations_1e14_per_cm2": {"Mg": 1.81, "Ti": 5.44}, "method": "Learned potentials made this structure. NEP89 quenched the two films, and PET-MAD relaxed them, and then, with every mass set to 25 u, melted the middle of the stack at 5000 K, held it at 3200 K for 4.5 ps, cooled it to 1400 K in 9 ps and then to 100 K, and relaxed it. r²SCAN at 500 eV (PAW, Γ point, dipole correction) then relaxed it for up to 12 steps, towards 0.12 eV/Å. Atoms tagged 0 stayed where the potentials put them, and those tagged 2 moved as one body. The undoped stacks' and crystalline oxides' values were calculated beforehand in the DFT code, with the same PAW files. A threshold shift is the vacuum step of a blank, which is the same stack with a layer of HfO₂, less this stack's.", "check_against_measurements": "This method missed its check: for six elements, differences between mean shifts were 0.32 V off, where 0.25 was allowed and predicting no change gives 0.44. That supports a large change's direction, and not its size. The other quantities are unchecked. Measured with Ti alone, in other stacks: about +0.25 V for 1 nm of its oxide (Maeng et al., Applied Physics Letters 96, 082905, 2010).", "limits": "There is no silicon channel, gate metal or fixed charge, and the layer was put at the interface by hand. The potentials have no explicit long-range electrostatics. PET-MAD's energies favour large dipoles more than r²SCAN's do, so it probably exaggerates differences between layers. The slab's free faces can set its gap. The melt's height is fixed by an assumed volume for each oxide, which the added thickness mostly repeats.", "note": "This is one small glass. Its step scatters from glass to glass by 0.6 to 1.2 V, depending on the layer, so only the mean of many is a prediction. A state's shares are as the DFT code divides it among the atoms, and another division would give other shares.", "zero_of_the_shifts": "The blank only adds HfO₂ to HfO₂, which should shift nothing, yet its vacuum step lies 0.26 ± 0.05 V from that of the stack with no layer, for an unknown cause. So the zero of these shifts is unsure by about that much, and those from the blank were mostly more negative than the measured ones. This layer's mean shift is negative from the blank and positive from the stack with no layer, so the calculation doesn't show which way it moves a threshold.", "threshold_shift_of_all_cells_V": {"mean": -0.209, "standard_error": 0.064, "cells": 125, "mean_from_the_stack_with_no_layer": 0.057}, "r2SCAN": {"vacuum_step_hafnia_less_silica_eV": -0.888, "slab_gap_eV": 2.804, "highest_filled_state_shares": {"O": 0.93, "Si": 0.03, "Hf": 0.02, "Ti": 0.0, "Mg": 0.01}, "lowest_empty_state_shares": {"O": 0.23, "Si": 0.01, "Hf": 0.01, "Ti": 0.74, "Mg": 0.0}, "threshold_shift_V": -0.283, "largest_force_left_eV_per_angstrom": 0.082, "dopants": {"Mg": {"effective_coordination_number": 4.01, "oxygen_bond_angstrom": 1.989, "share_of_its_oxygens_on_Si": 0.38, "share_of_its_oxygens_on_Hf": 0.62}, "Ti": {"effective_coordination_number": 4.35, "oxygen_bond_angstrom": 1.869, "share_of_its_oxygens_on_Si": 0.26, "share_of_its_oxygens_on_Hf": 0.7}}, "Si_O_Si_bridges": 41, "oxygens_on_one_Si": 14, "O_O_bonds": 0}, "structure_from_the_learned_potentials": {"cell_angstrom": [10.5, 10.5, 29.0], "elements": "O O O O O Si Si O O O O O O O Si O O Si O O O Si Si Si Si O O Si O O O Si O Si O O O O O O O Si O O O Si O Si O O Si Si O O Si O Si O O Si Si O O O Si O Si O O Si O Si Hf Hf Hf Hf Hf O O O O Hf O O Hf O Hf Hf Hf O O O O Hf O Hf O O O O O O O O O O O O O O O Hf Hf O Hf O Hf O O O Hf O Hf O O O O Hf O Hf O Hf Hf Hf O O O O O O O O O Hf O O Ti O Mg O Ti Ti Ti O Ti O O Ti O O Mg O O O O O", "tags": "1110111100111110000111101000101100000110110110000100000100101100011000012121212121222121221112221112222122112112122122121111221111112122122122111111111111111111111111", "positions_angstrom": [[7.343, 0.849, 17.129], [4.777, 7.214, 11.563], [2.155, 4.697, 10.244], [6.349, 4.383, 5.905], [6.964, 8.935, 9.475], [1.928, 6.845, 13.961], [1.821, 4.698, 11.866], [10.225, 1.634, 18.159], [3.03, 7.819, 6.257], [0.044, 4.913, 8.635], [10.286, 0.276, 10.123], [8.198, 3.868, 12.047], [5.81, 9.106, 13.143], [6.024, 5.01, 11.728], [1.923, 9.795, 17.791], [4.617, 9.996, 6.425], [5.6, 1.878, 5.911], [1.66, 4.864, 8.691], [2.139, 3.711, 7.659], [5.376, 5.593, 15.103], [7.455, 7.401, 11.574], [6.728, 3.54, 11.46], [2.502, 9.302, 9.461], [7.954, 4.515, 6.169], [6.144, 6.516, 11.075], [3.749, 8.804, 8.606], [10.024, 2.492, 7.591], [2.183, 3.877, 6.038], [6.655, 2.987, 9.953], [4.959, 3.397, 7.984], [9.048, 9.1, 14.887], [9.579, 3.18, 11.571], [3.728, 3.622, 5.608], [8.817, 10.15, 6.305], [9.662, 0.844, 5.573], [1.021, 2.878, 5.443], [1.15, 9.013, 8.604], [5.986, 2.527, 12.475], [6.331, 6.446, 9.456], [2.187, 6.271, 8.096], [2.597, 0.406, 9.627], [3.391, 1.039, 10.877], [5.723, 0.973, 8.384], [8.169, 10.044, 11.584], [2.606, 8.673, 10.945], [6.803, 7.678, 8.456], [1.872, 5.429, 5.63], [10.202, 9.527, 9.087], [5.679, 7.827, 7.287], [8.285, 8.753, 17.743], [5.149, 3.364, 6.356], [10.038, 2.383, 5.963], [9.385, 9.998, 7.806], [8.171, 4.303, 7.784], [5.798, 0.552, 6.802], [4.221, 2.271, 10.237], [9.48, 3.697, 8.532], [8.848, 3.365, 5.423], [9.598, 1.705, 12.219], [4.233, 8.568, 7.092], [8.008, 8.671, 10.707], [9.372, 3.045, 9.978], [7.244, 10.468, 6.422], [8.555, 5.945, 5.652], [9.135, 7.288, 6.372], [2.828, 3.879, 12.822], [5.384, 2.374, 9.133], [8.223, 7.359, 7.731], [0.26, 7.228, 6.549], [1.817, 6.752, 6.585], [8.934, 8.699, 5.57], [9.714, 0.218, 11.639], [0.938, 1.391, 23.141], [4.513, 4.854, 19.424], [3.533, 3.141, 22.056], [9.686, 8.287, 19.06], [8.781, 6.641, 22.033], [6.314, 2.404, 19.319], [2.416, 4.89, 21.76], [2.082, 2.96, 15.897], [7.661, 4.892, 21.748], [5.832, 1.525, 15.694], [4.904, 3.145, 23.53], [7.346, 10.135, 23.566], [6.198, 1.389, 23.152], [1.4, 0.904, 14.618], [3.534, 6.643, 22.053], [0.545, 0.843, 19.674], [8.779, 10.141, 22.032], [2.09, 3.139, 23.577], [3.736, 6.648, 19.898], [0.512, 7.494, 14.56], [4.376, 5.102, 17.494], [6.198, 4.891, 23.15], [10.148, 3.141, 23.508], [0.942, 4.888, 23.143], [2.738, 8.305, 13.633], [4.51, 0.813, 14.052], [2.509, 5.914, 15.047], [4.943, 1.397, 21.571], [4.943, 8.391, 21.569], [7.347, 6.641, 23.564], [2.089, 6.641, 23.57], [3.569, 10.219, 20.003], [7.662, 8.39, 21.745], [10.19, 1.394, 21.551], [8.053, 5.773, 17.148], [8.863, 3.197, 19.995], [10.191, 8.395, 21.553], [0.969, 9.901, 16.492], [5.925, 9.754, 15.84], [6.2, 8.388, 23.148], [6.073, 6.181, 16.781], [7.346, 3.142, 23.566], [0.942, 8.392, 23.14], [10.373, 7.293, 17.522], [3.531, 10.144, 22.052], [4.902, 10.144, 23.524], [5.658, 7.882, 17.826], [2.088, 10.142, 23.574], [4.619, 1.386, 19.22], [8.916, 6.633, 19.875], [8.088, 1.687, 18.797], [7.129, 0.561, 14.095], [10.149, 6.642, 23.507], [4.902, 6.643, 23.529], [9.903, 2.399, 15.635], [4.43, 8.502, 19.326], [8.366, 3.395, 17.639], [9.258, 7.063, 15.879], [4.49, 3.028, 14.95], [8.235, 4.904, 19.071], [8.779, 3.142, 22.033], [0.462, 9.518, 14.465], [2.415, 1.393, 21.758], [10.19, 4.889, 21.555], [5.93, 10.074, 19.117], [2.417, 8.395, 21.76], [4.941, 4.896, 21.57], [9.12, 10.404, 19.81], [10.146, 10.147, 23.506], [7.662, 1.39, 21.755], [0.946, 9.422, 19.113], [2.868, 2.207, 13.959], [2.499, 1.372, 12.133], [1.715, 6.202, 12.466], [0.922, 1.694, 16.332], [0.107, 9.796, 12.567], [3.561, 4.59, 15.811], [0.339, 4.03, 12.002], [7.055, 9.108, 14.533], [3.919, 8.651, 12.223], [6.702, 9.541, 17.54], [3.158, 8.809, 17.794], [8.699, 3.746, 15.833], [7.212, 7.488, 15.428], [3.618, 3.091, 19.865], [5.815, 0.568, 12.85], [9.444, 8.384, 9.995], [4.53, 10.432, 11.431], [5.783, 4.134, 13.97], [6.375, 5.385, 19.084], [4.666, 1.445, 17.261], [2.123, 0.903, 18.171], [9.382, 5.243, 15.051], [7.089, 3.177, 15.197]]}, "structure_after_r2SCAN": {"cell_angstrom": [10.5, 10.5, 29.0], "elements": "O O O O O Si Si O O O O O O O Si O O Si O O O Si Si Si Si O O Si O O O Si O Si O O O O O O O Si O O O Si O Si O O Si Si O O Si O Si O O Si Si O O O Si O Si O O Si O Si Hf Hf Hf Hf Hf O O O O Hf O O Hf O Hf Hf Hf O O O O Hf O Hf O O O O O O O O O O O O O O O Hf Hf O Hf O Hf O O O Hf O Hf O O O O Hf O Hf O Hf Hf Hf O O O O O O O O O Hf O O Ti O Mg O Ti Ti Ti O Ti O O Ti O O Mg O O O O O", "tags": "1110111100111110000111101000101100000110110110000100000100101100011000012121212121222121221112221112222122112112122122121111221111112122122122111111111111111111111111", "positions_angstrom": [[7.274, 1.184, 17.138], [4.793, 7.264, 11.545], [2.104, 4.765, 10.26], [6.349, 4.383, 5.905], [6.972, 8.932, 9.481], [1.851, 6.992, 13.962], [1.71, 4.837, 11.868], [10.142, 2.053, 18.172], [3.03, 7.819, 6.257], [0.044, 4.913, 8.635], [10.299, 0.273, 10.123], [8.138, 3.843, 12.066], [5.755, 9.235, 13.18], [6.018, 5.062, 11.745], [1.832, 10.162, 17.878], [4.617, 9.996, 6.425], [5.6, 1.878, 5.911], [1.66, 4.864, 8.691], [2.139, 3.711, 7.659], [5.403, 5.753, 15.228], [7.464, 7.412, 11.573], [6.664, 3.563, 11.479], [2.499, 9.314, 9.458], [7.954, 4.515, 6.169], [6.147, 6.555, 11.066], [3.749, 8.804, 8.606], [10.024, 2.492, 7.591], [2.183, 3.877, 6.038], [6.623, 2.989, 9.977], [4.959, 3.397, 7.984], [8.976, 9.348, 14.941], [9.536, 3.207, 11.57], [3.728, 3.622, 5.608], [8.817, 10.15, 6.305], [9.662, 0.844, 5.573], [1.021, 2.878, 5.443], [1.15, 9.013, 8.604], [5.848, 2.609, 12.479], [6.336, 6.444, 9.451], [2.187, 6.271, 8.096], [2.57, 0.422, 9.622], [3.323, 1.1, 10.875], [5.723, 0.973, 8.384], [8.22, 10.033, 11.595], [2.593, 8.691, 10.939], [6.803, 7.678, 8.456], [1.872, 5.429, 5.63], [10.202, 9.527, 9.087], [5.679, 7.827, 7.287], [8.218, 9.124, 17.8], [5.149, 3.364, 6.356], [10.038, 2.383, 5.963], [9.385, 9.998, 7.806], [8.171, 4.303, 7.784], [5.798, 0.552, 6.802], [4.178, 2.296, 10.201], [9.48, 3.697, 8.532], [8.848, 3.365, 5.423], [9.612, 1.733, 12.205], [4.233, 8.568, 7.092], [8.03, 8.677, 10.711], [9.339, 3.06, 9.979], [7.244, 10.468, 6.422], [8.555, 5.945, 5.652], [9.135, 7.288, 6.372], [2.742, 4.044, 12.809], [5.369, 2.373, 9.134], [8.223, 7.359, 7.731], [0.26, 7.228, 6.549], [1.817, 6.752, 6.585], [8.934, 8.699, 5.57], [9.744, 0.238, 11.644], [0.822, 1.799, 23.179], [4.351, 5.256, 19.464], [3.416, 3.549, 22.094], [9.605, 8.671, 19.127], [8.664, 7.049, 22.071], [6.219, 2.758, 19.33], [2.3, 5.297, 21.798], [2.052, 3.172, 15.897], [7.545, 5.3, 21.786], [5.758, 1.766, 15.692], [4.787, 3.553, 23.567], [7.229, 10.543, 23.604], [6.081, 1.797, 23.19], [1.32, 1.132, 14.616], [3.417, 7.05, 22.091], [0.422, 1.278, 19.707], [8.662, 10.548, 22.07], [1.973, 3.546, 23.615], [3.62, 7.058, 19.953], [0.515, 7.738, 14.643], [4.206, 5.497, 17.549], [6.081, 5.298, 23.187], [10.031, 3.548, 23.546], [0.826, 5.296, 23.181], [2.8, 8.352, 13.614], [4.395, 0.963, 14.11], [2.437, 6.013, 15.001], [4.826, 1.805, 21.608], [4.827, 8.799, 21.607], [7.23, 7.049, 23.602], [1.972, 7.049, 23.608], [3.474, 10.611, 20.039], [7.546, 8.798, 21.783], [10.073, 1.802, 21.589], [7.982, 6.295, 17.356], [8.768, 3.57, 20.013], [10.074, 8.803, 21.591], [0.882, 10.247, 16.567], [5.858, 10.032, 15.884], [6.083, 8.796, 23.186], [5.991, 6.497, 16.894], [7.229, 3.55, 23.604], [0.825, 8.8, 23.178], [10.336, 7.68, 17.616], [3.414, 10.552, 22.09], [4.785, 10.552, 23.562], [5.578, 8.232, 17.901], [1.971, 10.549, 23.611], [4.513, 1.764, 19.243], [8.782, 7.04, 19.941], [7.984, 2.076, 18.798], [7.04, 0.746, 14.073], [10.032, 7.05, 23.545], [4.786, 7.05, 23.567], [9.855, 2.629, 15.605], [4.342, 8.888, 19.38], [8.219, 3.808, 17.621], [9.18, 7.353, 16.009], [4.432, 3.245, 14.912], [8.129, 5.3, 19.142], [8.663, 3.55, 22.071], [0.378, 9.752, 14.547], [2.298, 1.801, 21.796], [10.074, 5.297, 21.593], [5.841, 10.45, 19.162], [2.301, 8.802, 21.797], [4.824, 5.303, 21.608], [9.017, 10.83, 19.835], [10.03, 10.554, 23.544], [7.545, 1.798, 21.792], [0.847, 9.837, 19.193], [2.801, 2.4, 13.95], [2.454, 1.51, 12.123], [1.548, 6.341, 12.474], [0.872, 1.949, 16.349], [0.151, 9.871, 12.614], [3.549, 4.799, 15.855], [0.244, 4.133, 12.001], [6.988, 9.336, 14.584], [3.915, 8.696, 12.208], [6.621, 9.885, 17.599], [3.066, 9.178, 17.853], [8.626, 3.921, 15.812], [7.128, 7.753, 15.505], [3.505, 3.474, 19.896], [5.663, 0.692, 12.895], [9.454, 8.374, 9.986], [4.456, 10.503, 11.455], [5.736, 4.367, 13.972], [6.239, 5.673, 19.096], [4.609, 1.76, 17.281], [2.033, 1.279, 18.206], [9.258, 5.519, 15.218], [7.044, 3.344, 15.121]]}, "run_times": ["melt and quench of 2 cells with the learned potential PET-MAD, 64 runs (166 atoms): 2,293 to 5,733 s each on 4 vCPUs (AMD EPYC, Intel Xeon).", "r²SCAN relaxation, 127 runs (166 atoms): 90 to 1,188 s each on 16 vCPUs (AMD EPYC, Intel Xeon).", "HSE06 single point, 4 runs (166 atoms): 429 to 590 s each on 16 vCPUs (AMD EPYC)."]}